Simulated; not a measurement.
{"title": "The residual resistivity of OsAl (CsCl type) with Os on sites of Al, 6.1 for each 100 of all its sites, which is 12% of its Al sites", "composition, at.%": {"Al": 43.9, "Os": 56.1}, "the perfect crystal": "OsAl (CsCl type), Pm-3m (221)", "series": ["The residual resistivity of OsAl (CsCl type) with Os on sites of Al", "The residual resistivity of OsAl (CsCl type) with defects, about 6 for each 100 of all the crystal's sites", "The residual resistivity of aluminides with the other element on sites of Al, about 6 for each 100 of all the crystal's sites"], "method": "The Kubo–Greenwood formula, summed by our own script on the levels and velocities of plane-wave PAW DFT in VASP 6.6.1, in PBEsol, r²SCAN and LDA, all on structures that PBEsol relaxed at 400 eV on 2×2×2 k-points. Each method has one self-consistent run on each cell, on 8 other inequivalent k-points, at 400 eV, with a Gaussian smearing of 0.1 eV and the PBE PAW datasets Al and Os. The moments are collinear and began parallel, but were free to turn over, and no other magnetic order was tried. Each spin's resistivity is fitted alone, and the two are combined in parallel, as if no spin flipped. PBEsol comes first, since r²SCAN tends to overestimate metals' moments. Since weak moments are easily lost, each run's charge first settled without spin, and moments of 1.2 μB on each Os then had 20 steps of plain mixing, before Pulay's. The atoms' relaxation had no spin. The perfect crystal was run without spin. A periodic cell conducts perfectly by itself, so each one's conductivity, as a mean over directions, was summed with an added scattering rate η of 0.1 to 0.5 eV (a Lorentzian's half width), and fitted to 1/(ρ + aη) + cη. The result is the cells' mean ρ, and the extrapolation is our own. The atoms are at rest, so it leaves out phonons, as well as grain boundaries, surfaces, spin–orbit coupling and localisation beyond the cell.", "structures found by": "Three supercells of different shapes each had 106 Al and 106 Os sites. In each, 13 random Al atoms were replaced by Os. Each cell was shaken and relaxed on the learned potential PET-MAD, and PBEsol then relaxed its atoms and its cell. The disorder is frozen in, and wasn't annealed. We didn't calculate whether the crystal would hold so much, or would hold it in this form, so a real film may instead have other defects, clusters or a second phase.", "our tests": "We compared about 680 of our results with about 3 defects for each 100 sites, in PBEsol, with the dilute limit by another method and program, which they needn't match exactly. In hosts with ample carriers, about 530 defects with no spin gave a median of 0.99 times that limit, with four fifths between 0.78 and 1.22 times, and all between 0.3 and 2.5. Another 70 weak scatterers, whose limit is under 5 µΩ·cm, gave 0.8 to 2.3 times, and 34 that were run with spin 0.2 to 1.9. In semimetals and other hosts with few carriers, 46 gave 0.1 to 3.3 times. That leaves out the cases that we call unresolved and ten whose guests lay in another place, and no larger amount was compared. The functionals share these errors, so their spread is no bound on them.", "lab check": "This method narrowly passed its lab check on crystals. r²SCAN (or PBEsol, for three with moments) was off by a factor of 1.32 on average, where our limit for passing is 1.35, against the measured residual resistivities of 21 crystals with 2 to 26% of vacancies or solutes. It gave 0.6 to 1.3 times the measured value, but 3.5 times for one nitride whose perfect crystal is unstable. It put in the right order all ten pairs that differ only in amount, and whose measured values differ by over 20%. None had interstitials or exchanged atoms, and none was of NiAl, TiN, Ru, Mo, Rh or Ir.", "doubts": ["Its moments began parallel, and its electrons' spins never flip. Unaligned moments or spin–orbit coupling could raise the value. r²SCAN tends to overestimate metals' moments.", "Spin–orbit coupling, which these values lack, raised the resistivity of a lone defect of their sort by 22% in our other runs."], "results": {"PBEsol": {"the residual resistivity, in µΩ·cm": 49.3, "the same from each cell alone, µΩ·cm": [49.0, 52.8, 46.0], "the same from η of 0.2 to 0.6 eV, µΩ·cm": 50.6, "the same for each spin alone, along the starting moments and against them, as a mean over the cells with spin, µΩ·cm": [100, 96], "the same for the perfect crystal, which should give zero, µΩ·cm": 0.2, "states at the Fermi level, per eV and atom": 0.69, "the perfect crystal's states there": 0.64, "mean and largest size of an atom's moment, μB": [0.02, 0.98], "each cell's net moment and the sum of its atoms' moments' sizes, μB": [[5.1, 7.0], [2.2, 2.5]]}, "r²SCAN": {"the residual resistivity, in µΩ·cm": 47.7, "the same from each cell alone, µΩ·cm": [49.0, 50.6, 43.5], "the same from η of 0.2 to 0.6 eV, µΩ·cm": 49.0, "the same for each spin alone, along the starting moments and against them, as a mean over the cells with spin, µΩ·cm": [100, 90], "the same for the perfect crystal, which should give zero, µΩ·cm": 0.2, "states at the Fermi level, per eV and atom": 0.61, "the perfect crystal's states there": 0.61, "mean and largest size of an atom's moment, μB": [0.06, 1.41], "each cell's net moment and the sum of its atoms' moments' sizes, μB": [[14.4, 16.9], [10.2, 14.2], [6.8, 8.7]]}, "LDA": {"the residual resistivity, in µΩ·cm": 50.0, "the same from each cell alone, µΩ·cm": [50.3, 53.1, 46.5], "the same from η of 0.2 to 0.6 eV, µΩ·cm": 51.1, "the same for each spin alone, along the starting moments and against them, as a mean over the cells with spin, µΩ·cm": [100, 99], "the same for the perfect crystal, which should give zero, µΩ·cm": 0.2, "states at the Fermi level, per eV and atom": 0.7, "the perfect crystal's states there": 0.63, "mean and largest size of an atom's moment, μB": [0.01, 0.7], "each cell's net moment and the sum of its atoms' moments' sizes, μB": [[2.2, 2.7], [0.2, 0.4], [0.9, 1.0]]}}, "the methods' range, as % of their mean": 5, "the resistivity over the number of defects for each 100 of all the sites, µΩ·cm": {"PBEsol": 8.0, "r²SCAN": 7.8, "LDA": 8.2}, "the relaxed cells, in PBEsol": {"density, g/cm³": 14.5, "the perfect crystal's density, g/cm³": 13.4, "swelling over the perfect crystal with as many sites, % by volume (unsure by 0.5 points or more)": 1.1, "the largest principal strain of any cell against the perfect crystal, at equal volumes, % (unsure by up to 2 points)": 0.6, "rms move of the atoms from their sites, Å": 0.08, "shortest and typical distance from an atom of the first element to the nearest of the second, Å": {"Al–Al": [2.87, 2.94], "Al–Os": [2.51, 2.57], "Os–Os": [2.47, 2.64]}}, "the first cell": {"vectors, Å": [[0.0, -11.995, 6.016], [3.009, -6.001, -12.037], [15.049, 3.001, 3.01]], "atoms, Å": [["Al", 18.01, -8.93, -5.99], ["Al", 3.03, -6.01, -12.01], ["Al", 3.01, -15.0, -6.0], ["Al", 2.98, -14.93, -3.06], ["Al", 3.0, -11.97, -6.02], ["Al", 2.98, -11.95, -3.0], ["Al", 3.04, -12.02, -0.02], ["Al", 3.04, -12.01, 2.99], ["Al", 2.99, -9.03, -8.99], ["Al", 3.02, -8.98, -6.01], ["Al", 3.01, -9.0, -3.05], ["Al", 3.03, -8.99, 3.04], ["Al", 2.94, -6.08, -9.05], ["Al", 2.97, -6.04, -6.02], ["Al", 2.97, -6.04, -3.02], ["Al", 3.03, -5.98, 3.07], ["Al", 2.99, -2.97, -6.04], ["Al", 3.0, -2.96, -2.95], ["Al", 3.03, -2.99, -0.02], ["Al", 3.03, -0.07, 0.05], ["Al", 6.02, -14.97, -3.03], ["Al", 6.03, -11.94, -6.01], ["Al", 6.01, -11.97, -3.0], ["Al", 5.97, -11.96, -0.05], ["Al", 5.99, -12.03, 2.97], ["Al", 6.02, -9.01, -9.01], ["Al", 6.0, -8.99, -6.03], ["Al", 6.06, -9.02, -3.07], ["Al", 6.01, -9.01, 0.01], ["Al", 6.01, -9.0, 6.05], ["Al", 6.04, -6.03, -9.04], ["Al", 6.08, -5.95, -3.03], ["Al", 6.03, -5.96, 0.01], ["Al", 6.06, -5.93, 3.03], ["Al", 6.01, -3.0, -3.0], ["Al", 5.96, -3.07, 0.02], ["Al", 6.04, -3.01, 3.0], ["Al", 5.97, 0.01, 0.07], ["Al", 9.09, -14.96, -3.06], ["Al", 9.03, -11.97, -6.04], ["Al", 9.03, -12.01, -0.05], ["Al", 9.02, -8.98, -6.02], ["Al", 9.0, -8.95, -3.01], ["Al", 9.02, -8.98, 0.0], ["Al", 9.05, -8.99, 2.99], ["Al", 9.07, -9.02, 5.99], ["Al", 9.1, -6.07, -9.07], ["Al", 9.07, -6.01, -6.02], ["Al", 9.04, -6.05, -2.98], ["Al", 9.03, -5.99, -0.03], ["Al", 9.02, -6.0, 3.02], ["Al", 9.06, -3.01, -6.06], ["Al", 9.05, -3.03, 0.01], ["Al", 9.04, -2.99, 3.01], ["Al", 9.06, -0.03, 0.05], ["Al", 12.02, -15.02, -3.03], ["Al", 12.06, -11.94, -6.03], ["Al", 12.05, -11.97, -3.02], ["Al", 12.05, -11.93, -0.03], ["Al", 12.05, -11.96, 2.98], ["Al", 12.08, -8.98, -6.03], ["Al", 12.04, -9.0, -3.02], ["Al", 12.05, -8.98, 0.03], ["Al", 11.98, -9.02, 2.98], ["Al", 12.0, -9.0, 5.98], ["Al", 12.02, -6.02, -9.04], ["Al", 12.03, -6.01, -6.01], ["Al", 12.01, -5.99, -3.02], ["Al", 12.03, -5.98, 0.01], ["Al", 12.04, -5.99, 3.0], ["Al", 12.0, -5.98, 6.02], ["Al", 12.09, -3.09, -6.03], ["Al", 12.07, -3.03, -3.03], ["Al", 12.07, -3.08, 0.03], ["Al", 12.04, -3.01, 2.99], ["Al", 12.07, 0.04, 0.05], ["Al", 12.03, -0.03, 2.98], ["Al", 15.04, -11.97, -3.0], ["Al", 15.05, -12.0, -0.01], ["Al", 15.04, -12.03, 3.01], ["Al", 15.03, -9.0, -6.0], ["Al", 15.02, -8.97, -2.98], ["Al", 15.04, -8.97, -0.03], ["Al", 15.05, -9.02, 6.0], ["Al", 15.04, -6.02, -6.0], ["Al", 15.05, -6.0, -2.99], ["Al", 15.01, -6.04, -0.04], ["Al", 15.03, -5.99, 3.04], ["Al", 15.03, -2.98, -5.98], ["Al", 15.05, -2.97, -3.0], ["Al", 15.01, -2.95, -0.07], ["Al", 15.02, -2.99, 3.03], ["Al", 15.05, -0.02, -0.04], ["Os", 4.5, -10.49, -7.53], ["Os", 4.51, -16.53, -4.49], ["Os", 4.51, -13.46, -4.52], ["Os", 4.51, -13.52, -1.54], ["Os", 4.51, -10.49, -4.51], ["Os", 4.48, -10.45, -1.5], ["Os", 4.49, -10.45, 1.51], ["Os", 4.5, -10.5, 4.53], ["Os", 4.53, -7.47, -7.52], ["Os", 4.55, -7.45, -4.51], ["Os", 4.59, -7.5, -1.59], ["Os", 3.02, -8.78, -0.01], ["Os", 4.58, -7.5, 1.6], ["Os", 4.52, -7.5, 4.51], ["Os", 4.41, -4.52, -7.64], ["Os", 4.45, -4.49, -4.46], ["Os", 4.48, -4.55, -1.52], ["Os", 3.03, -6.2, -0.01], ["Os", 4.47, -4.54, 1.5], ["Os", 7.54, -10.47, -7.52], ["Os", 4.54, -13.53, 1.46], ["Os", 4.55, -1.49, -1.5], ["Os", 4.51, -1.54, 1.54], ["Os", 7.52, -16.5, -4.48], ["Os", 5.99, -14.97, -5.96], ["Os", 7.54, -13.46, -4.52], ["Os", 7.5, -13.53, -1.5], ["Os", 7.55, -10.49, -4.51], ["Os", 7.53, -10.5, -1.51], ["Os", 7.53, -10.55, 1.5], ["Os", 7.56, -10.58, 4.51], ["Os", 7.52, -7.46, -7.51], ["Os", 7.51, -7.45, -4.56], ["Os", 7.48, -7.5, -1.49], ["Os", 7.49, -7.5, 1.51], ["Os", 6.14, -9.07, 3.12], ["Os", 7.53, -7.5, 4.54], ["Os", 10.58, -13.47, -4.56], ["Os", 7.61, -4.51, -7.61], ["Os", 6.0, -5.79, -6.05], ["Os", 7.6, -4.46, -4.48], ["Os", 7.55, -4.45, -1.54], ["Os", 7.54, -4.51, 1.5], ["Os", 10.55, -10.48, -7.5], ["Os", 5.97, -3.23, -6.1], ["Os", 7.46, -13.53, 1.4], ["Os", 7.46, -1.49, -1.44], ["Os", 7.53, -1.53, 1.45], ["Os", 10.54, -7.52, -7.52], ["Os", 7.55, -10.49, 7.48], ["Os", 10.59, -13.49, -1.49], ["Os", 10.53, -10.47, -4.51], ["Os", 9.09, -12.02, -2.98], ["Os", 10.52, -10.46, -1.51], ["Os", 10.49, -10.54, 1.49], ["Os", 9.04, -12.21, 2.98], ["Os", 10.5, -10.56, 4.5], ["Os", 10.54, -7.51, -4.52], ["Os", 10.55, -7.51, -1.49], ["Os", 10.52, -7.48, 1.49], ["Os", 10.54, -7.49, 4.51], ["Os", 13.52, -13.49, -4.52], ["Os", 10.54, -4.51, -7.53], ["Os", 10.49, -4.47, -4.49], ["Os", 10.52, -4.46, -1.53], ["Os", 10.52, -4.51, 1.51], ["Os", 10.55, -4.48, 4.49], ["Os", 10.6, -1.51, -4.6], ["Os", 9.06, -2.77, -2.98], ["Os", 10.63, -1.5, -1.44], ["Os", 10.56, -1.52, 1.47], ["Os", 13.56, -7.49, -7.53], ["Os", 10.54, 1.5, 1.51], ["Os", 13.51, -13.49, -1.5], ["Os", 13.55, -10.49, -4.51], ["Os", 13.53, -10.49, -1.49], ["Os", 13.56, -10.48, 1.5], ["Os", 13.53, -10.48, 4.51], ["Os", 13.53, -7.49, -4.5], ["Os", 13.51, -7.49, -1.5], ["Os", 13.54, -7.5, 1.52], ["Os", 13.53, -7.5, 4.5], ["Os", 13.52, -7.54, 7.53], ["Os", 13.56, -4.53, -7.53], ["Os", 13.55, -4.52, -4.51], ["Os", 13.53, -4.51, -1.52], ["Os", 13.58, -4.5, 1.5], ["Os", 13.56, -4.49, 4.55], ["Os", 16.54, -10.48, -4.5], ["Os", 13.5, -1.48, -4.54], ["Os", 13.48, -1.48, -1.5], ["Os", 13.56, -1.5, 1.5], ["Os", 13.53, -1.49, 4.52], ["Os", 13.55, 1.51, 1.51], ["Os", 16.52, -4.52, -7.54], ["Os", 15.0, -14.96, -2.97], ["Os", 16.55, -13.51, -1.51], ["Os", 16.55, -10.48, -1.52], ["Os", 16.54, -10.47, 1.49], ["Os", 1.52, -13.47, 1.5], ["Os", 16.53, -7.5, -4.49], ["Os", 16.55, -7.49, -1.5], ["Os", 1.52, -10.44, -1.47], ["Os", 15.07, -9.01, 3.02], ["Os", 1.55, -10.44, 1.5], ["Os", 1.56, -10.53, 4.52], ["Os", 16.52, -4.51, -4.51], ["Os", 16.53, -4.5, -1.49], ["Os", 1.43, -7.5, -1.56], ["Os", 1.46, -7.49, 1.6], ["Os", 14.98, -6.09, 6.14], ["Os", 4.51, -13.49, -7.53], ["Os", 16.59, -1.48, -4.53], ["Os", 1.55, -4.47, -4.51], ["Os", 1.52, -4.55, -1.48], ["Os", 1.53, -4.54, 1.48], ["Os", 1.49, -1.49, -1.51], ["Os", 15.07, -0.01, 3.0], ["Os", 4.49, -7.54, -10.51]]}, "run_times": ["relaxations with the learned potential PET-MAD, and not DFT, 4 runs (212 atoms): 28 to 77 s each on 4 vCPUs (AMD EPYC).", "PBEsol relaxation, in VASP, 4 runs (212 atoms): 1,136 to 4,617 s each on 32 vCPUs (AMD EPYC).", "r²SCAN single point with optical matrix elements, in VASP, 6 runs (212 atoms): 2,227 to 20,410 s each on 32 vCPUs (AMD EPYC, Intel Xeon).", "PBEsol single point with optical matrix elements, in VASP, 6 runs (212 atoms): 1,222 to 7,187 s each on 32 vCPUs (AMD EPYC, Intel Xeon).", "LDA single point with optical matrix elements, in VASP, 6 runs (212 atoms): 1,393 to 8,950 s each on 32 vCPUs (AMD EPYC)."]}